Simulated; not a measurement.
{"formula": "BaCa2Ge2", "space_group": "P2_1/m", "property": "Bader charges", "method": {"name": "r²SCAN, with Bader's analysis of the density", "program": "our DFT code", "known_error": "In our tests on over 100 crystals, our DFT code's and VASP's mean charges of an element differed by 0.01 e in the median, and by about 0.3 e at most, in perchlorates, where our DFT code's match a calculation with all the electrons."}, "notes": ["Sites are numbered by element in the order of the structure's list, and are given only where an element's atoms differ by 0.05 e or more.", "A Bader charge is not an oxidation state: in a salt it's usually smaller, and in an alloy it also counts how the atoms share the space.", "Our own script averages the atoms' charges, and gives any maximum of the density on a bond between two like atoms of a non-metal or metalloid to those atoms.", "Electrons between the atoms, as in an electride, count as an atom's unless the density has a maximum there."], "values": {"mean_charges_e": {"Ba": 1.18, "Ca": 1.3, "Ge": -1.89}, "charges_of_unlike_sites_e": {"Ge1": -2.41, "Ge2": -1.38}, "mean_basin_volumes_Å3": {"Ba": 32.4, "Ca": 16.2, "Ge": 44.6}}, "structure": {"cell": {"a": 5.327, "b": 4.722, "c": 12.314, "beta": 95.74}, "sites": [["Ba", "2e", 0.1886, 0.25, 0.2471], ["Ca", "2e", 0.3331, 0.25, 0.88], ["Ca", "2e", 0.7507, 0.25, 0.5038], ["Ge", "2e", 0.2824, 0.25, 0.641], ["Ge", "2e", 0.8585, 0.25, 0.987]], "relaxed_in": "r²SCAN", "starting_structure": "a calculated one from the Alexandria database"}, "ground_state": {"method": "r²SCAN", "program": "our DFT code", "energy_above_hull_meV_per_atom": 71, "magnetic_order": "none"}, "run_times": {"this_property": ["Our DFT code, r²SCAN single point with Bader charges (10 atoms, 294 k-points): 16 s on 16 vCPUs (AMD EPYC)."]}}